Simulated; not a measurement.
{"formula": "K2AuCl4", "space_group": "P4/mmm", "property": "relaxed structure and formation energy", "method": {"name": "r²SCAN+rVV10", "program": "dft"}, "notes": ["A learned potential took the relaxation's first steps, and DFT finished it. No distortion of lower symmetry was looked for, except any that an order of spins or orbitals brings, so the crystal may be unstable against one.", "The values with spin–orbit coupling rest on a further run, with no atom moved and the spins started along c. All the others leave it out.", "The hull is built from a list of measured and predicted phases of these elements, in the same method. Most of those were relaxed by a learned potential and then loosely by DFT, which in a few left the potential's cell as it was.", "In our tests the cohesive energies of 22 transition metals missed by 0.4 eV per atom on average, and a compound carries its elements' errors in proportion.", "The formation energy is relative to bcc K, fcc Au and Cl₂ molecules.", "Our list of phases has no other structure of this formula, so none was compared.", "Its gap is called direct or indirect in the zone of the magnetic cell, which is twice as large as the crystal's primitive cell and folds its bands.", "Without a U, the gap in r²SCAN+rVV10 of a compound with moments on an open d shell can be several times too narrow.", "r²SCAN+rVV10 can choose the wrong magnetic order, or give one to a crystal that really has none."], "structure": {"cell": {"a": 7.154, "c": 3.945}, "sites": [["K", "2e", 0, 0.5, 0.5], ["Au", "1a", 0, 0, 0], ["Cl", "4j", 0.2405, 0.2405, 0]], "relaxed_in": "r²SCAN+rVV10", "before_relaxation": {"source": "a calculated one from the Alexandria database", "space_group": "P4/mmm", "cell": {"a": 7.272, "c": 4.17}, "sites": [["K", "2e", 0, 0.5, 0.5], ["Au", "1a", 0, 0, 0], ["Cl", "4j", 0.2391, 0.2391, 0]]}}, "values": {"formation_energy_eV_per_atom": -1.508, "energy_above_hull_meV_per_atom": 29, "cohesive_energy_eV_per_atom": 3.07, "band_gap_eV": 0.78, "gap_is_direct": false, "least_direct_gap_eV": 0.83, "density_g_per_cm3": 3.43, "volume_Å3_per_atom": 28.85, "magnetic_order": "antiferromagnetic", "kind_of_order_is_decided_in_this_method": true, "net_moment_μB_per_formula_unit": 0.0, "formation_energy_with_spin_orbit_eV_per_atom": -1.507, "band_gap_with_spin_orbit_eV": 0.76, "dimensions_of_bonding": 3, "is_polar": false, "nearest_neighbours_Å": {"Au–Cl": 2.43, "K–Cl": 3.21}, "neighbours": {"K": "8 Cl at 3.21 Å [KCl₈ cube]", "Au": "4 Cl at 2.43 Å [AuCl₄ square]", "Cl": "1 Au at 2.43 Å and 4 K at 3.21 Å"}, "shortest_distances_of_other_pairs_Å": {"K–K": 3.95, "Au–Au": 3.95}, "lowest_mixture_of_other_formulas": [{"formula": "KAuCl4", "space_group": "P2_1/c", "share_of_atoms": 0.571, "formation_energy_eV_per_atom": -1.166, "structure_is_from": "the Materials Project"}, {"formula": "KCl", "space_group": "Fm-3m", "share_of_atoms": 0.381, "formation_energy_eV_per_atom": -2.288, "structure_is_from": "the Materials Project"}, {"formula": "Au", "share_of_atoms": 0.048}], "energy_above_that_mixture_meV_per_atom": 29}, "notes_on_the_results": {"notes": ["The relaxed crystal is itself among the listed phases, one from Alexandria."], "on_the_method": {"known_error": "On compounds with a large volume per atom in our tests, it missed measured formation enthalpies by 0.06 eV per atom and volumes by 1.7% on average. Its competing phases and elements may have used any of our builds. Put on one zero, their energies agreed within 0.13 meV per atom in nine of ten, but about one magnetic run in fifty ended in another state."}}, "run_times": {"relaxation_and_ground_state": ["The learned potential PET-MAD, first guess at the structure, which DFT may not use (7 atoms): 11 s on 4 vCPUs (AMD EPYC).", "r²SCAN+rVV10 single point, 11 runs: from 9 s (7 atoms, 48 k-points, spin-polarised) to 28 s (14 atoms, 48 k-points, spin-polarised, light settings) on 4 vCPUs (Intel Xeon), summing to 2.9 min.", "r²SCAN+rVV10 single point, 2 runs (spin-polarised): 7 s (14 atoms, 96 k-points) and 11 s (7 atoms, 448 k-points) on 16 vCPUs.", "r²SCAN+rVV10 relaxation (7 atoms, 180 k-points, spin-polarised, 5 steps): 9 s on 16 vCPUs (Intel Xeon).", "r²SCAN+rVV10 single point with band energies, 3 runs (14 atoms, spin-polarised): from 7 s (32 k-points, bands at 10 k-points) to 19 s (96 k-points, bands at 62 k-points) on 16 vCPUs (AMD EPYC), summing to 41 s.", "r²SCAN+rVV10+SOC single point with band energies (14 atoms, 32 k-points, bands at 10 k-points): 14 s on 16 vCPUs (Intel Xeon).", "Together these used 34 vCPU-minutes."]}}